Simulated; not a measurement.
{"formula": "LaGaTe2", "space_group": "P2_1/m", "property": "electric field gradients and quadrupole couplings", "method": {"name": "r²SCAN+rVV10", "program": "dft", "known_error": "In our tests on 74 crystals, 83 quadrupole couplings of various elements lay typically 10% from the measured ones, and within 25% four times in five, though small ones can be far off."}, "notes": ["The gradients are for atoms at rest. Vzz is the tensor's principal value of largest size. A coupling is the size of eQVzz/h, for the isotope's tabulated quadrupole moment Q (Stone, IAEA, INDC(NDS)-0833, 2021). A site's number counts its element's sites in the structure's order.", "Spin–orbit coupling is left out, which can move the gradients at and beside Te. In our tests it moved some heavy elements' by next to nothing, and Bi's in Bi₂Se₃ by over half.", "The remaining notes are on the crystal's structure and ground state.", "The gap in r²SCAN+rVV10 is typically 20 to 30% too narrow, by our tests."], "values": {"sites": {"La": {"Vzz_1e21_V_per_m2": -1.63, "asymmetry": 0.49, "isotope": "139La", "quadrupole_coupling_size_MHz": 8.14, "highest_NQR_line_MHz": 1.7}, "Ga": {"Vzz_1e21_V_per_m2": -10.1, "asymmetry": 0.28, "Vzz_axis": "towards a neighbouring Te", "isotope": "69Ga", "quadrupole_coupling_size_MHz": 41.6, "highest_NQR_line_MHz": 21.1}, "Te1": {"Vzz_1e21_V_per_m2": -10.4, "asymmetry": 0.37}, "Te2": {"Vzz_1e21_V_per_m2": 13.8, "asymmetry": 0.52}}}, "structure": {"cell": {"a": 6.293, "b": 4.503, "c": 8.839, "beta": 110.32}, "sites": [["La", "2e", 0.1359, 0.25, 0.2919], ["Ga", "2e", 0.2663, 0.25, 0.8125], ["Te", "2e", 0.7043, 0.25, 0.4207], ["Te", "2e", 0.7241, 0.25, 0.9306]], "relaxed_in": "r²SCAN+rVV10", "starting_structure": "a calculated one from the Alexandria database"}, "ground_state": {"method": "r²SCAN+rVV10", "program": "dft", "energy_above_hull_meV_per_atom": 23, "magnetic_order": "none"}, "notes_on_the_results": {"notes": ["By Löwdin's projections, Ga's p orbital along the axis of Vzz holds 0.66 electrons, and the two across it 0.49 each on average. These counts move charge from anions to cations, so they compare only between sites with like neighbours, and to about 0.03 electron. In our tests an imbalance of under 0.2 electron followed the gradient poorly."]}, "run_times": {"this_property": ["r²SCAN+rVV10 single point with electric field gradients (8 atoms, 160 k-points): 54 s on 4 vCPUs (Intel Xeon).", "r²SCAN+rVV10 single point (8 atoms, 160 k-points): 72 s on 4 vCPUs (Intel Xeon).", "Together these used 8.4 vCPU-minutes."]}}